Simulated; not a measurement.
{"material": "amorphous Si₅₈Al₄₂ oxynitride with 49% N", "family": "silicate glasses and oxynitrides", "design": {"base": "Si", "second": "Al", "second_percent": 42, "third": null, "third_percent": 0, "fourth": null, "fourth_percent": 0, "nitrogen": 49}, "nominal_atomic_percent": {"Al": 17.23, "N": 28.9, "O": 30.08, "Si": 23.79}, "method": "One cell of this glass, which learned potentials quenched from the melt and DFT then relaxed. One cell's values scatter about the glass's. Springs kept the hot anions from pairing. So fast a quench leaves more disorder than a real glass has, and the composition may really crystallise or unmix. VASP then calculated the cells in r²SCAN+rVV10 at one k-point, without spin. A cell counts as relaxed if no force is over 0.15 eV/Å. A learned potential proposes how the ions follow a strain or a field, and directions in which it slides are pinned. That can leave one cell's modulus a fifth too high. The moduli are Voigt's averages, an upper bound. Neighbours are counted within 1.32 times the cation's usual distance to its three nearest anions, and their means are over the cations. The mean bond length averages each kind of bond's median. The formation energy is from the elements' crystals and molecules, whose runs had their own cutoff and k-meshes, with no correction. The electrons' responses are plain r²SCAN's. The spectrum is of independent electrons on a finer mesh, with the empty bands raised by HSE06's shift. Tauc's line is fitted where α is 30,000 to 200,000 per cm, and no gap is given where it ends well below the cells' lowest transitions. The index is at 633 nm, from ε∞ in a finite field, with that spectrum's dispersion.", "check_against_measurements": {"summary": "Against measurements on dense films and bulk glasses of oxides and oxynitrides, this method's mean error, and its root-mean-square error in a change, were: density 1% low and 5% (45 cases); Young's modulus 18% low and 21% (29 cases); index 1% high and 3% (34 cases); dielectric constant κ 3% low and 37% (76 cases); Tauc gap 13% low and 23% (31 cases, and 1 with no value). Over amorphous materials of all sorts, they were 1% high and 2% for 50 bond lengths, and 1% high and 13% for 53 coordination numbers. No formation energy or thermal conductivity was compared.", "properties": {"density": {"bar": "met", "least_change_taken_as_resolved": "12%"}, "Young's modulus": {"bar": "missed, with an error in a change of 21% (23% among films), against a bar of 11% and 64% for predicting no change", "least_change_taken_as_resolved": "26%"}, "refractive index": {"bar": "missed, with an error in a change of 4.1% among films, against a bar of 3.5% and 19% for predicting no change", "least_change_taken_as_resolved": "7%"}, "dielectric constant κ": {"bar": "missed, with an error in a change of 37% (45% among films), against a bar of 15% and 90% for predicting no change", "least_change_taken_as_resolved": "45%"}, "Tauc gap": {"bar": "missed, with an error in a change of 23%, against a bar of 9% and 39% for predicting no change", "least_change_taken_as_resolved": "26%"}, "mean bond length": {"bar": "missed, with an error in a change of 2.7% among films, against a bar of 2% and 22% for predicting no change", "least_change_taken_as_resolved": "4%"}, "mean coordination number": {"bar": "missed, with an error in a change of 13% (15% among films), against a bar of 10% and 69% for predicting no change", "least_change_taken_as_resolved": "17%"}}}, "atoms_in_the_cell": {"Al": 17, "N": 29, "O": 30, "Si": 24}, "density_g_per_cm3": 2.79, "youngs_modulus_gpa": 153.144, "mean_coordination": 4.024, "mean_bond_length_angstrom": 1.755, "formation_energy_ev_per_atom": -2.032, "static_dielectric_constant": 7.11, "refractive_index": 1.787, "tauc_gap_ev": 4.704, "bulk_modulus_gpa": 107.28, "shear_modulus_gpa": 60.671, "electronic_dielectric_constant": 3.124, "hse06_gap_between_levels_at_gamma_ev": 3.989, "failures": [], "structure_from_the_learned_potential": {"cubic_cell_side_angstrom": 10.639, "positions_angstrom": {"Al": [[9.995, 9.467, 1.566], [7.411, 4.277, 3.218], [7.284, 9.073, 2.964], [9.689, 1.891, 0.178], [10.184, 10.54, 6.062], [4.942, 7.975, 6.776], [1.88, 3.213, 3.863], [6.17, 5.033, 7.128], [7.702, 7.527, 0.21], [4.381, 0.91, 10.043], [4.839, 6.722, 9.847], [0.961, 4.301, 0.514], [4.806, 0.298, 2.548], [7.286, 2.277, 9.06], [3.727, 3.332, 9.83], [0.193, 0.742, 3.055], [2.098, 0.964, 7.854]], "N": [[8.606, 8.285, 1.669], [8.65, 5.99, 10.377], [5.502, 9.204, 2.417], [3.154, 8.326, 7.347], [2.404, 8.132, 4.562], [2.669, 2.706, 5.454], [5.423, 2.476, 10.319], [0.866, 5.681, 9.463], [2.307, 3.126, 0.275], [2.277, 5.242, 7.087], [6.176, 1.561, 2.445], [3.634, 5.204, 9.618], [5.965, 7.105, 0.544], [3.378, 3.437, 2.691], [8.27, 2.776, 3.806], [9.832, 5.212, 7.741], [6.735, 0.813, 8.148], [10.257, 1.067, 4.707], [3.175, 7.673, 10.084], [9.939, 3.655, 0.73], [5.263, 6.552, 8.008], [5.922, 9.461, 6.91], [3.205, 5.233, 4.545], [4.178, 6.566, 2.694], [4.565, 4.251, 6.973], [2.558, 0.105, 6.27], [9.333, 2.964, 6.418], [4.681, 9.839, 9.419], [8.578, 5.533, 2.53]], "O": [[7.302, 3.912, 8.121], [8.937, 9.696, 6.966], [8.098, 10.547, 3.25], [7.803, 1.727, 0.136], [0.294, 0.897, 7.415], [7.56, 5.205, 6.068], [0.228, 3.679, 4.175], [3.689, 0.903, 1.166], [9.895, 0.618, 1.549], [7.222, 3.896, 1.309], [0.572, 9.064, 5.726], [9.694, 7.709, 8.643], [0.641, 1.216, 10.165], [9.708, 10.101, 9.441], [7.438, 8.87, 9.233], [1.765, 5.783, 1.137], [0.921, 3.181, 8.074], [3.341, 1.773, 8.841], [7.739, 7.731, 4.002], [9.175, 2.273, 8.966], [4.838, 1.407, 6.305], [3.846, 0.595, 3.95], [5.759, 4.531, 3.58], [0.698, 9.162, 0.485], [10.378, 7.228, 3.736], [6.989, 0.867, 5.205], [0.413, 9.571, 3.088], [1.567, 1.767, 2.657], [4.846, 7.279, 5.227], [1.94, 10.038, 8.987]], "Si": [[3.512, 1.212, 5.395], [3.203, 4.227, 5.939], [0.881, 4.826, 7.935], [8.708, 4.775, 0.997], [6.55, 2.379, 1.003], [7.402, 1.314, 3.678], [3.244, 8.926, 8.956], [4.23, 4.79, 3.185], [3.807, 5.472, 7.902], [0.759, 8.384, 4.169], [2.777, 2.286, 1.611], [6.157, 0.501, 6.524], [3.589, 6.911, 4.311], [2.341, 9.093, 6.066], [9.707, 2.673, 4.737], [8.557, 4.351, 7.015], [2.288, 6.254, 10.331], [6.168, 9.881, 8.543], [8.865, 7.087, 3.04], [10.198, 2.322, 7.734], [5.137, 7.669, 1.884], [9.814, 6.181, 9.169], [0.606, 10.279, 9.995], [8.938, 9.114, 8.438]]}}, "structure_relaxed_by_dft": {"cubic_cell_side_angstrom": 10.631, "positions_angstrom": {"Al": [[9.994, 9.453, 1.569], [7.397, 4.279, 3.211], [7.28, 9.075, 2.955], [9.681, 1.888, 0.175], [10.167, 10.539, 6.058], [4.949, 7.963, 6.768], [1.88, 3.214, 3.855], [6.166, 5.033, 7.131], [7.698, 7.519, 0.21], [4.381, 0.907, 10.042], [4.841, 6.709, 9.838], [0.97, 4.291, 0.528], [4.792, 0.295, 2.548], [7.275, 2.276, 9.064], [3.725, 3.326, 9.802], [0.199, 0.744, 3.046], [2.091, 0.969, 7.859]], "N": [[8.599, 8.275, 1.67], [8.644, 5.985, 10.369], [5.497, 9.196, 2.411], [3.155, 8.305, 7.354], [2.396, 8.121, 4.569], [2.67, 2.699, 5.442], [5.422, 2.482, 10.307], [0.869, 5.688, 9.452], [2.301, 3.115, 0.251], [2.273, 5.233, 7.079], [6.162, 1.564, 2.448], [3.624, 5.208, 9.613], [5.961, 7.093, 0.547], [3.367, 3.442, 2.68], [8.264, 2.783, 3.804], [9.82, 5.196, 7.746], [6.736, 0.815, 8.143], [10.257, 1.073, 4.7], [3.184, 7.674, 10.097], [9.938, 3.652, 0.731], [5.268, 6.548, 8.003], [5.921, 9.455, 6.904], [3.204, 5.227, 4.547], [4.158, 6.563, 2.684], [4.563, 4.254, 6.973], [2.567, 0.102, 6.282], [9.322, 2.953, 6.418], [4.688, 9.834, 9.42], [8.565, 5.531, 2.528]], "O": [[7.293, 3.908, 8.127], [8.921, 9.69, 6.952], [8.09, 10.549, 3.227], [7.797, 1.717, 0.144], [0.293, 0.889, 7.407], [7.551, 5.19, 6.06], [0.232, 3.687, 4.182], [3.685, 0.901, 1.161], [9.901, 0.614, 1.537], [7.222, 3.892, 1.313], [0.573, 9.069, 5.732], [9.697, 7.7, 8.613], [0.636, 1.219, 10.138], [9.701, 10.086, 9.432], [7.437, 8.859, 9.224], [1.75, 5.786, 1.142], [0.923, 3.177, 8.066], [3.348, 1.767, 8.829], [7.718, 7.732, 3.998], [9.163, 2.269, 8.966], [4.848, 1.416, 6.277], [3.829, 0.567, 3.948], [5.749, 4.533, 3.573], [0.701, 9.145, 0.481], [10.356, 7.226, 3.751], [7.011, 0.866, 5.211], [0.414, 9.563, 3.09], [1.567, 1.774, 2.65], [4.838, 7.289, 5.214], [1.939, 10.028, 8.98]], "Si": [[3.508, 1.204, 5.391], [3.205, 4.213, 5.938], [0.88, 4.824, 7.928], [8.71, 4.771, 1.0], [6.541, 2.378, 1.006], [7.397, 1.321, 3.676], [3.253, 8.922, 8.963], [4.218, 4.789, 3.179], [3.798, 5.477, 7.895], [0.753, 8.378, 4.177], [2.772, 2.295, 1.596], [6.161, 0.501, 6.52], [3.583, 6.903, 4.304], [2.346, 9.083, 6.074], [9.702, 2.676, 4.734], [8.548, 4.34, 7.014], [2.288, 6.257, 10.33], [6.167, 9.875, 8.534], [8.848, 7.081, 3.041], [10.189, 2.316, 7.735], [5.117, 7.666, 1.872], [9.809, 6.178, 9.162], [0.607, 10.27, 9.986], [8.93, 9.103, 8.423]]}}, "run_times": ["melt and quench on the learned potential PET-MAD-S 1.6 (with VASP's single points, to correct its pressure), 6 runs (95 to 100 atoms): 4,828 to 6,425 s each on 4 vCPUs (AMD EPYC).", "r²SCAN+rVV10 relaxation in VASP, 6 runs (95 to 100 atoms): 164 to 657 s each on 16 vCPUs (AMD EPYC, Intel Xeon).", "r²SCAN response to a field in VASP, 4 runs (95 to 100 atoms): 404 to 1,115 s each on 16 vCPUs (AMD EPYC, Intel Xeon).", "r²SCAN+rVV10 force constants in VASP, 4 runs (95 to 100 atoms): 310 to 602 s each on 16 vCPUs (AMD EPYC, Intel Xeon).", "r²SCAN+rVV10 elastic constants in VASP, 5 runs (100 atoms): 462 to 1,228 s each on 16 vCPUs (AMD EPYC, Intel Xeon).", "HSE06 levels in VASP, 4 runs (95 to 100 atoms): 92 to 183 s each on 16 vCPUs (AMD EPYC, Intel Xeon).", "r²SCAN optical spectrum in VASP, 4 runs (95 to 100 atoms): 316 to 726 s each on 16 vCPUs (AMD EPYC, Intel Xeon).", "r²SCAN+rVV10 elastic constants in VASP, with no result: 852 s on 16 vCPUs (AMD EPYC)."]}